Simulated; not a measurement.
{"formula": "ZrIn2Al", "space_group": "I-4m2", "property": "plasma frequency and Fermi velocity", "method": {"name": "r²SCAN", "program": "The DFT code and BoltzTraP2 26.3.1", "known_error": "In our tests on 28 metals, its plasma frequencies missed the measured ones by 13% in the median and were mostly too high, most of all in the magnets Fe and FeSn, at 1.7 and 2.6 times the measured."}, "notes": ["BoltzTraP2 interpolated the bands from 264 irreducible k-points. The sums over the Fermi surface are at 300 K, without spin–orbit coupling. The plasma frequency is Drude's, unscreened. All electrons are taken to have one mean free path λ, which isn't calculated. Correlations that make electrons heavier are left out."], "structure": {"cell": {"a": 4.167, "c": 9.578}, "sites": [["Zr", "2a", 0, 0, 0], ["In", "2b", 0, 0, 0.5], ["In", "2c", 0, 0.5, 0.25], ["Al", "2d", 0, 0.5, 0.75]], "relaxed_in": "r²SCAN", "starting_structure": "a calculated one from the Alexandria database"}, "values": {"plasma_frequency_eV": 4.51, "rms_fermi_velocity_1e5_m_per_s": 7.0, "resistivity_times_mean_free_path_1e-16_ohm_m2": 17.5, "lowest_plasma_frequency_eV": 4.21, "highest_plasma_frequency_eV": 4.66, "resistivity_times_mean_free_path_along_best_axis_1e-16_ohm_m2": 16.9, "resistivity_times_mean_free_path_along_worst_axis_1e-16_ohm_m2": 18.6}, "ground_state": {"method": "r²SCAN", "program": "dft", "energy_above_hull_meV_per_atom": 74, "magnetic_order": "none"}, "notes_on_the_results": {"notes": ["The plasma frequency is 4.66 eV in the ab plane and 4.21 along c, with a root mean square of 4.51. On their own k-mesh, these sums have 0.33 states per eV and atom at the Fermi level.", "The resistivity times λ is 16.9 × 10⁻¹⁶ Ω m² in the ab plane and 18.6 along c, with a harmonic mean of 17.5."]}, "run_times": {"this_property": ["r²SCAN single point with band energies, 3 runs (4 atoms, 512 k-points): from 11 s (bands at 89 k-points) to 25 s (bands at 320 k-points) on 4 vCPUs (Intel Xeon), summing to 54 s.", "BoltzTraP2, band interpolation and Boltzmann transport, 2 runs (4 atoms, 3 bands): 8 s (89 irreducible k-points) and 8 s (264 irreducible k-points) on 4 vCPUs (AMD EPYC).", "Together these used 4.7 vCPU-minutes."]}}